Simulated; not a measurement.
{"film": "amorphous In–Ga–Zn oxide (In:Ga:Zn = 5:1:3)", "defect": "one H in an oxygen vacancy", "method": "Plane-wave PAW DFT in VASP 6.6.1, with the potentials In_d, Ga_d_GW, Zn, O and H, at 450 eV, in a periodic amorphous cell of about 72 metal atoms, made self-consistent at the one k-point (¼, ¼, ¼). Each run begins with a rough one in PBEsol, which in a charged cell gives a BRMIX warning, as it starts from neutral atoms. Every run is a single point at a structure that r²SCAN relaxed in our DFT code, in a cell that a learned potential had quenched. A defect's structure is a minimum from a search about one site. It needn't be the lowest there, nor its charge the stable one. The cell has one defect for about 100 O, and a uniform background cancels any charge. Its O are matched to the perfect film's by the least movement, which also names any vacant site, and a distance from the defect is from the nearest of that site and its H. r²SCAN and LAK are meta-GGAs, and HSE06 is a screened hybrid. A quadrupole coupling, as NMR sees it, is C_Q = eQV_zz/h, where V_zz is the largest principal value in size of the electric field gradient at the nucleus, with the atoms at rest and no spin. η is that tensor's asymmetry, from 0 to 1, and near 1 the sign of C_Q means little. Q is 2.85783 for ²H, −25.58 for ¹⁷O, 772 for ¹¹⁵In, 107 for ⁷¹Ga and 122 for ⁶⁷Zn, in mb (Pyykkö, Mol. Phys. 116, 1328, 2018), the last good to 8%. The cores are frozen, so their polarisation is left out. The atoms described are any H, any hydroxyl's O, the nearest metal to any H on metal and, where electrons are trapped, the nearby metal or pair of metals whose spheres gain most s electrons in r²SCAN. Beside an H, those must also match the metals that hold the electrons in our DFT code. If that leaves no O or no metal, the most changed one is added, which is that within 4 Å whose 1s level the defect moves most, up or down. In, Ga and Zn count as bonded to O within 2.65, 2.35 and 2.5 Å, and to H within 2.45, 2.2 and 2.25, and H to O within 1.3.", "film's_making": "The film is modelled by 6 cubic, periodic and stoichiometric cells of 168 atoms, with no surface and no hydrogen of their own. A learned potential cooled each from a melt, at 10 K/ps from 1,900 to 700 K, at no pressure. 2 more of this film's cells were dropped for beginning to crystallise. r²SCAN relaxed the cells to zero pressure, though a cube keeps a shear stress of about 1 GPa, and aged them: it put a vacancy (neutral, and +2) or a proton at each O, or a hydride beside each metal atom, relaxed, undid that and relaxed again, and kept any form that was over 0.04 eV lower with no O–O or metal–metal bond. A wider search can still find lower ones. A sputtered or ALD film isn't made so, and its structure may differ.", "known_errors": "Against PySCF's r²SCAN with all electrons in 11 small molecules, the gradients at In, Ga and Zn were on average 10 to 12% too small with the usual potentials, and 2 to 4% with semicore ones, which free the next s and p shells. With either they were about 4% too small at O, and 3% too large at H. In four cells of amorphous InGaZnO₄, semicore potentials raised In's by 10%, Ga's by 9% and Zn's by 4%. No value here is corrected for that. In five defects' cells with the usual potentials, a cutoff of 600 eV or four k-points moved an element's in r²SCAN by under 1% on average. No larger cell was tried, and no second code has repeated a film.", "lab_check": "Against seven measured couplings of Zn, Ga and O in crystalline oxides and hydroxides, r²SCAN's median miss was 20%, which misses our bar of 15%, LAK's 20% and HSE06's 18%. r²SCAN's were 20 to 26% too small at three Ga, 43% at the one Zn, and up to 17% too large at three O. With semicore potentials, which we tried afterwards, its median miss was 18%. We found none at In or H, or in a film.", "series": "Quadrupole couplings: single H atoms in oxygen vacancies in amorphous In–Ga–Zn oxide (In:Ga:Zn = 5:1:3)", "cell": {"name": "cell 2, site 135", "atoms_with_no_defect": "In40 Ga8 Zn24 O96", "side_Å": 12.97, "film's_density_g/cm³": 6.31}, "charge": "+1", "hydrogen_is": "H on metal", "metals_about_the_vacant_site_in_the_perfect_film": "In3Zn", "atoms_within_4_Å_of_the_defect_or_described_below,_by_their_numbers_in_this_cell,_xyz_in_Å": "the vacant site: 3.20 0.60 -1.69; H 167: 0.00 0.00 0.00; O 126: 2.44 0.51 -0.44; Zn 68: 2.48 1.84 -2.28; O 154: 4.40 1.23 -2.54; In 1: 0.27 -0.88 1.65; In 31: 1.02 -0.71 -1.47; In 32: 4.47 -0.84 -2.44; In 15: 1.07 1.99 0.45; O 134: 0.20 1.24 2.24; O 123: -0.77 -1.78 -1.74; O 82: -2.02 -1.34 0.98; O 86: -0.63 2.45 -0.69; O 112: 0.84 0.78 -2.94; O 75: 2.44 -1.95 -2.37; O 135: 1.21 -2.48 0.45; Zn 71: -2.48 -1.24 -0.87; Zn 69: 5.97 1.64 -1.36; In 27: 3.75 0.65 1.26; O 111: 2.00 3.34 -0.99; O 105: -2.73 0.66 -1.52; O 120: 2.82 2.89 -3.95; In 16: -1.11 1.66 -2.63; O 161: 4.84 -2.20 -0.87; O 110: 5.68 1.16 0.50; O 79: 2.29 -0.28 2.68; O 91: 5.12 3.62 -1.33; O 119: -6.38 -0.56 -2.23; In 26: 4.77 3.40 -3.41; Zn 66: 2.98 -2.92 -0.75; Zn 65: 3.65 3.92 0.04; O 163: 4.33 -1.89 -4.29; In 29: -0.11 -3.69 -0.83; O 85: -0.49 -1.83 3.29; O 156: 2.78 2.52 1.56; In 14: -1.47 2.34 2.82", "nuclei": [{"nucleus": "²H of atom 167", "is": "an H on metal", "neighbours_(and_how_many_O_each_metal_has)": "In at 1.89 Å (5 O), In at 1.93 Å (5 O), In at 2.31 Å (5 O); nearest O at 2.53 and 2.57 Å", "C_Q_MHz": {"r²SCAN": 0.038, "LAK": 0.04, "HSE06": 0.04}, "η": {"r²SCAN": 0.51, "LAK": 0.52, "HSE06": 0.5}}, {"nucleus": "¹⁷O of atom 79", "is": "the most changed O within 4 Å", "neighbours_(and_how_many_O_each_metal_has)": "Ga at 1.89 Å (4 O), Zn at 2.02 Å (4 O), In at 2.24 Å (6 O), In at 2.35 Å (5 O)", "from_the_defect_Å": 3.54, "in_the_perfect_film": "Ga at 1.83 Å (4 O), Zn at 1.92 Å (4 O), In at 2.12 Å (5 O)", "moved_from_there_Å": 0.41, "in_the_perfect_film_in_r²SCAN": {"C_Q_MHz": 4.53, "η": 0.26}, "C_Q_MHz": {"r²SCAN": 1.27, "LAK": 1.24, "HSE06": 1.29}, "η": {"r²SCAN": 0.8, "LAK": 0.61, "HSE06": 0.97}}, {"nucleus": "¹¹⁵In of atom 1", "is": "the nearest metal to an H on metal", "neighbours": "O at 2.04, 2.20, 2.21, 2.35 and 2.43 Å; H at 1.89 Å; nearest metal Zn at 3.18 Å", "from_the_defect_Å": 1.89, "in_the_perfect_film": "O at 2.05, 2.11, 2.12, 2.17 and 2.29 Å; nearest metal Zn at 3.11 Å", "moved_from_there_Å": 0.35, "in_the_perfect_film_in_r²SCAN": {"C_Q_MHz": -278, "η": 0.78}, "C_Q_MHz": {"r²SCAN": -282, "LAK": -281, "HSE06": -295}, "η": {"r²SCAN": 0.68, "LAK": 0.68, "HSE06": 0.68}}], "other_atoms_within_4_Å": {"columns": "the atom (and its neighbours), its distance from the defect in Å, C_Q in MHz in the perfect film in r²SCAN, the same here in r²SCAN, LAK and HSE06, and η here in r²SCAN", "rows": ["O 126 (In3Zn, was In4) 1.46 0.85 3.02 2.83 3.22 0.98", "Zn 68 (5 O, was 4 O) 1.55 16.8 6.9 -7.0 -6.9 0.98", "O 154 (In2Zn2, was In3Zn) 1.59 3.71 4.14 3.78 4.40 0.84", "In 31 (5 O and 1 H, was 5 O) 1.93 -169 125 126 129 0.37", "In 32 (5 O) 2.07 117 183 181 -196 0.98", "In 15 (5 O and 1 H, was 5 O) 2.31 276 309 307 322 0.34", "O 134 (In3Zn) 2.57 2.55 2.38 2.16 2.54 0.12", "O 123 (In3Zn) 2.60 2.04 2.29 2.24 2.35 0.76", "O 82 (In2Zn2, was InZn2) 2.61 2.62 -2.18 -2.07 -2.30 0.64", "O 86 (In3) 2.62 3.91 4.34 4.12 4.52 0.80", "O 112 (In3Zn) 2.68 -1.29 1.71 1.61 1.82 0.67", "O 75 (In3Zn, was In2Zn) 2.75 4.53 -2.24 -2.09 -2.41 0.17", "O 135 (In3Zn2, was In2Zn2) 2.80 1.83 -1.69 -1.57 -1.81 0.45", "Zn 71 (4 O) 2.91 -22.6 -19.4 -19.6 -20.4 0.48", "Zn 69 (5 O, was 4 O) 2.98 23.7 16.4 16.9 16.8 0.34", "In 27 (6 O) 3.01 -158 189 187 199 0.81", "O 111 (In2Zn2) 3.07 -1.80 -2.57 -2.47 -2.66 0.42", "O 105 (In3Zn) 3.19 2.20 1.83 1.76 1.92 0.67", "O 120 (In3Zn) 3.24 2.18 -2.60 -2.42 -2.79 0.16", "In 16 (6 O) 3.30 127 -100 -99 -104 0.84", "O 161 (In2Zn2, was In3Zn) 3.35 2.79 4.72 4.34 5.00 0.48", "O 110 (In2Zn2) 3.36 3.02 1.36 1.27 1.44 0.44", "O 91 (InZn3) 3.59 2.56 2.87 2.65 3.01 0.74", "O 119 (In3Zn, was In3) 3.63 4.28 3.39 3.04 3.68 0.69", "In 26 (6 O) 3.64 112 206 202 217 0.73", "Zn 66 (5 O, was 4 O) 3.66 33.3 34.9 35.6 35.2 0.47", "Zn 65 (5 O) 3.77 -12.5 16.8 17.4 17.1 0.77", "O 163 (In3Zn) 3.78 -2.10 -1.33 -1.16 -1.48 0.38", "In 29 (5 O) 3.78 -177 -219 -215 -231 0.36", "O 85 (In2Ga) 3.79 4.18 3.66 3.39 3.85 0.66", "O 156 (In3Zn) 3.80 2.89 2.56 2.41 2.75 0.13", "In 14 (5 O) 3.95 194 218 216 230 0.83"]}, "run_times": ["r²SCAN ground state, with core levels and field gradients, in VASP, 2 runs (168 atoms): 547 to 593 s each on 16 vCPUs (Intel Xeon).", "LAK ground state, with core levels and field gradients, in VASP (168 atoms): 963 s on 16 vCPUs (AMD EPYC).", "HSE06 ground state, with core levels and field gradients, in VASP (168 atoms): 2,592 s on 16 vCPUs (Intel Xeon)."]}